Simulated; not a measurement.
{"material": "amorphous SiO₂/largely crystalline HfO₂ with an oxide layer of 50% W and 50% Zr, at 10.9×10¹⁴ cations/cm²", "family": "thinner and thicker dipole layers between amorphous silica and largely crystalline hafnia", "design": {"dopant": "Zr", "codopant": "W", "share": 50, "cations": 12}, "added_cations_1e14_per_cm2": {"W": 5.44, "Zr": 5.44}, "method": "Learned potentials made this structure. NEP89 quenched the two films, and PET-MAD relaxed them, and then, with every mass set to 25 u, melted the middle of the stack at 5000 K, held it at 3200 K for 4.5 ps, cooled it to 1400 K in 9 ps and then to 100 K, and relaxed it. r²SCAN at 500 eV (PAW, Γ point, dipole correction) then relaxed it for up to 12 steps, towards 0.12 eV/Å. Atoms tagged 0 stayed where the potentials put them, and those tagged 2 moved as one body. The undoped stacks' and crystalline oxides' values were calculated beforehand in the DFT code, with the same PAW files. A threshold shift is the vacuum step of a blank, which is the same stack with a layer of HfO₂, less this stack's. The blank's layer has as many cations as this one. What HSE06 adds to the blank is taken from a blank with eight. No cell was tested for whether bonds still join the silica to the hafnia.", "check_against_measurements": "At this dose the method failed its check. With La, Al and Y, mean shifts from the blank were 0.37 V off, where predicting no shift gives 0.29, though the three came out in the measured order. From the stack with no layer, which wasn't the check's zero, they were 0.20 V off. The measured values were interpolated or scaled from other doses, and the other elements and quantities are unchecked at this one. No measured shift was compared for W. No measured shift was compared for Zr.", "limits": "There is no silicon channel, gate metal or fixed charge, and the layer was put at the interface by hand. The potentials have no explicit long-range electrostatics. PET-MAD's energies favour large dipoles more than r²SCAN's do, so it probably exaggerates differences between layers. The slab's free faces can set its gap. The melt's height is fixed by an assumed volume for each oxide, which the added thickness mostly repeats.", "note": "This is one small glass. Its step scatters from glass to glass by 0.6 to 1.2 V, depending on the layer, so only the mean of many is a prediction. A state's shares are as the DFT code divides it among the atoms, and another division would give other shares.", "zero_of_the_shifts": "The blank only adds HfO₂ to HfO₂, which should shift nothing, yet its vacuum step lies 0.41 ± 0.05 V from that of the stack with no layer, for an unknown cause. So the zero of these shifts is unsure by about that much, and those from the blank were mostly more negative than the measured ones. This layer's mean shift is negative from the blank and positive from the stack with no layer, so the calculation doesn't show which way it moves a threshold.", "threshold_shift_of_all_cells_V": {"mean": -0.16, "standard_error": 0.068, "cells": 128, "mean_from_the_stack_with_no_layer": 0.25}, "r2SCAN": {"vacuum_step_hafnia_less_silica_eV": -0.208, "slab_gap_eV": 2.538, "highest_filled_state_shares": {"O": 0.95, "Si": 0.0, "Hf": 0.05, "W": 0.0, "Zr": 0.0}, "lowest_empty_state_shares": {"O": 0.37, "Si": 0.01, "Hf": 0.02, "W": 0.48, "Zr": 0.11}, "threshold_shift_V": -1.044, "largest_force_left_eV_per_angstrom": 0.076, "dopants": {"W": {"effective_coordination_number": 4.52, "oxygen_bond_angstrom": 1.823, "share_of_its_oxygens_on_Si": 0.15, "share_of_its_oxygens_on_Hf": 0.37}, "Zr": {"effective_coordination_number": 4.74, "oxygen_bond_angstrom": 2.037, "share_of_its_oxygens_on_Si": 0.35, "share_of_its_oxygens_on_Hf": 0.15}}, "Si_O_Si_bridges": 42, "oxygens_on_one_Si": 12, "O_O_bonds": 0}, "structure_from_the_learned_potentials": {"cell_angstrom": [10.5, 10.5, 32.0], "elements": "O O O O Si O O Si Si Si O O Si O O O O Si Si O O O O O Si Si O Si O O O O O Si Si Si O Si Si Si Si O O O O O O Si O O O O O O O O O O Si Si Si O O Si O O Si O O O Si O O O Hf O O Hf O O O Hf O O Hf O Hf Hf O O O O Hf Hf Hf O O O Hf Hf O O O O O O O Hf Hf Hf Hf O O Hf Hf O O O O Hf O O Hf Hf O Hf O Hf O O O Hf O O O O O O Hf O O O O O O W O O Zr Zr O O W O W W O O O O O O O O Zr O W O O W O O O Zr Zr Zr O O O O O O O O O O", "tags": "010010111110011101101110100110101000000001110010011010100001000001101110212112121222212221121112211222222211111112221111121121121212121222221211111111111111111111111111111111111111111111", "positions_angstrom": [[6.782, 2.084, 7.648], [0.055, 8.681, 12.182], [2.41, 1.189, 8.446], [6.141, 0.869, 5.408], [1.306, 7.692, 12.549], [6.708, 7.78, 6.677], [4.884, 8.748, 10.689], [9.232, 1.269, 12.002], [10.137, 5.406, 9.881], [4.564, 7.177, 14.252], [1.351, 0.388, 10.879], [4.824, 8.987, 5.529], [7.979, 6.825, 7.095], [4.605, 2.67, 12.615], [4.545, 6.25, 10.059], [10.4, 7.011, 10.202], [10.348, 5.186, 8.33], [2.525, 0.272, 9.778], [8.774, 7.261, 9.987], [9.706, 1.882, 8.051], [0.169, 1.339, 12.9], [4.711, 7.019, 12.651], [8.484, 5.64, 10.27], [5.014, 4.557, 7.845], [5.184, 10.319, 11.009], [10.426, 5.354, 6.715], [1.465, 5.712, 6.263], [1.677, 1.184, 12.236], [2.362, 9.254, 9.288], [2.702, 5.34, 8.541], [0.141, 4.384, 10.972], [10.083, 3.88, 6.158], [8.541, 2.681, 12.308], [9.359, 0.531, 8.885], [7.016, 2.098, 6.035], [4.957, 0.007, 6.137], [5.346, 5.989, 5.587], [6.513, 0.741, 8.505], [1.21, 9.049, 8.169], [5.143, 7.518, 6.196], [9.977, 2.309, 6.504], [8.197, 8.314, 11.055], [8.538, 10.434, 12.587], [3.039, 4.702, 12.836], [9.336, 6.486, 6.219], [7.905, 10.429, 8.524], [3.823, 0.609, 10.625], [2.366, 6.455, 7.414], [0.948, 1.643, 6.169], [5.593, 10.478, 12.554], [6.201, 0.699, 10.089], [7.331, 5.355, 7.284], [1.952, 8.525, 13.802], [8.602, 1.874, 5.695], [3.981, 3.767, 10.299], [1.222, 7.476, 7.959], [6.362, 3.542, 5.635], [3.753, 7.246, 7.06], [2.174, 0.802, 6.849], [4.127, 7.373, 11.175], [5.979, 4.816, 6.565], [10.334, 9.829, 8.444], [5.356, 10.391, 7.734], [4.13, 4.898, 9.162], [1.809, 9.721, 6.821], [2.497, 7.518, 11.44], [3.48, 3.506, 11.836], [3.577, 0.885, 6.029], [9.394, 1.01, 10.423], [0.74, 6.276, 13.171], [8.973, 8.9, 12.378], [8.545, 7.534, 8.415], [7.605, 5.634, 24.765], [9.407, 1.593, 22.951], [2.353, 6.753, 25.062], [1.208, 10.014, 21.901], [0.921, 4.646, 21.538], [9.355, 1.502, 25.063], [9.081, 9.072, 21.513], [7.602, 8.16, 24.573], [6.045, 5.032, 19.324], [4.103, 4.169, 26.162], [4.095, 2.913, 24.579], [5.853, 8.126, 26.525], [2.352, 1.504, 25.063], [6.072, 2.89, 17.322], [5.855, 6.752, 25.057], [4.102, 9.418, 26.16], [2.356, 5.319, 26.592], [4.237, 6.942, 20.707], [1.081, 5.738, 16.37], [0.6, 8.159, 24.576], [7.526, 8.131, 22.434], [9.525, 5.561, 21.297], [4.299, 2.872, 22.471], [5.856, 5.318, 26.585], [0.601, 2.91, 24.581], [6.065, 9.461, 21.539], [2.065, 2.638, 17.67], [5.854, 1.502, 25.062], [9.354, 2.874, 26.533], [2.351, 8.126, 26.531], [5.853, 0.066, 26.588], [2.354, 0.068, 26.589], [4.103, 0.387, 24.769], [7.603, 2.91, 24.577], [0.378, 1.995, 20.38], [9.342, 2.648, 19.044], [7.648, 2.578, 22.373], [0.476, 2.822, 22.381], [1.429, 0.242, 20.058], [0.297, 7.176, 20.759], [2.037, 3.096, 15.658], [0.603, 9.415, 26.16], [7.604, 9.414, 26.158], [9.354, 0.065, 26.59], [3.688, 3.34, 18.91], [4.444, 1.5, 20.913], [9.088, 3.93, 17.128], [9.357, 8.399, 19.604], [9.32, 6.975, 22.976], [7.604, 0.385, 24.771], [2.452, 6.109, 20.993], [5.661, 5.785, 21.3], [9.352, 8.123, 26.528], [0.492, 8.332, 22.5], [2.072, 7.073, 22.742], [7.605, 4.168, 26.158], [5.91, 1.628, 22.996], [9.352, 5.317, 26.587], [9.112, 4.052, 22.464], [0.604, 4.166, 26.164], [2.358, 2.15, 22.797], [5.852, 2.877, 26.53], [2.299, 8.728, 16.571], [0.604, 0.383, 24.77], [0.605, 5.632, 24.771], [2.352, 2.877, 26.535], [9.355, 6.751, 25.058], [4.095, 8.162, 24.575], [8.032, 2.263, 20.451], [4.102, 5.636, 24.77], [9.28, 4.644, 19.506], [3.283, 9.554, 20.378], [3.307, 6.38, 14.973], [7.813, 6.835, 14.818], [3.753, 4.619, 21.612], [4.743, 7.735, 17.649], [3.005, 6.889, 17.255], [4.81, 1.212, 13.868], [2.753, 0.586, 13.284], [7.59, 8.732, 18.877], [5.092, 4.103, 18.165], [0.925, 4.143, 18.394], [2.584, 9.709, 15.105], [7.226, 1.63, 16.221], [9.725, 6.862, 18.255], [4.368, 8.722, 14.723], [6.004, 6.869, 22.946], [0.102, 9.762, 19.061], [8.712, 1.611, 15.193], [8.993, 6.011, 15.83], [1.031, 0.172, 15.247], [6.147, 2.366, 14.899], [9.431, 4.429, 12.601], [7.457, 8.084, 16.114], [4.863, 10.317, 20.484], [2.51, 0.998, 18.565], [6.134, 3.974, 22.113], [10.191, 5.276, 17.556], [5.458, 10.419, 18.828], [6.465, 0.048, 16.123], [8.503, 8.172, 13.744], [0.213, 2.007, 15.264], [6.256, 8.925, 17.502], [1.856, 4.995, 14.398], [2.119, 2.64, 11.75], [0.071, 3.834, 14.138], [2.277, 6.43, 18.953], [3.735, 0.548, 15.586], [8.061, 5.637, 13.351], [8.096, 1.532, 17.822], [0.218, 1.908, 17.279], [4.275, 5.13, 16.99], [7.689, 6.674, 20.974], [5.964, 6.481, 14.807]]}, "structure_after_r2SCAN": {"cell_angstrom": [10.5, 10.5, 32.0], "elements": "O O O O Si O O Si Si Si O O Si O O O O Si Si O O O O O Si Si O Si O O O O O Si Si Si O Si Si Si Si O O O O O O Si O O O O O O O O O O Si Si Si O O Si O O Si O O O Si O O O Hf O O Hf O O O Hf O O Hf O Hf Hf O O O O Hf Hf Hf O O O Hf Hf O O O O O O O Hf Hf Hf Hf O O Hf Hf O O O O Hf O O Hf Hf O Hf O Hf O O O Hf O O O O O O Hf O O O O O O W O O Zr Zr O O W O W W O O O O O O O O Zr O W O O W O O O Zr Zr Zr O O O O O O O O O O", "tags": "010010111110011101101110100110101000000001110010011010100001000001101110212112121222212221121112211222222211111112221111121121121212121222221211111111111111111111111111111111111111111111", "positions_angstrom": [[6.782, 2.084, 7.648], [0.157, 8.71, 12.155], [2.41, 1.189, 8.446], [6.141, 0.869, 5.408], [1.406, 7.728, 12.548], [6.708, 7.78, 6.677], [4.964, 8.757, 10.628], [9.338, 1.294, 12.003], [10.193, 5.429, 9.885], [4.714, 7.226, 14.201], [1.41, 0.409, 10.881], [4.824, 8.987, 5.529], [7.979, 6.825, 7.095], [4.716, 2.674, 12.584], [4.568, 6.254, 10.03], [10.457, 7.042, 10.164], [10.348, 5.186, 8.33], [2.56, 0.263, 9.768], [8.829, 7.284, 9.983], [9.706, 1.882, 8.051], [0.274, 1.352, 12.892], [4.841, 7.06, 12.6], [8.55, 5.671, 10.301], [5.014, 4.557, 7.845], [5.238, 10.322, 10.994], [10.426, 5.354, 6.715], [1.465, 5.712, 6.263], [1.783, 1.19, 12.235], [2.374, 9.251, 9.275], [2.702, 5.34, 8.541], [0.235, 4.411, 10.956], [10.083, 3.88, 6.158], [8.659, 2.712, 12.299], [9.359, 0.531, 8.885], [7.016, 2.098, 6.035], [4.957, 0.007, 6.137], [5.346, 5.989, 5.587], [6.513, 0.741, 8.505], [1.21, 9.049, 8.169], [5.143, 7.518, 6.196], [9.977, 2.309, 6.504], [8.29, 8.362, 11.044], [8.641, 10.467, 12.602], [3.172, 4.75, 12.795], [9.336, 6.486, 6.219], [7.905, 10.429, 8.524], [3.864, 0.587, 10.609], [2.366, 6.455, 7.414], [0.948, 1.643, 6.169], [5.685, 10.47, 12.525], [6.222, 0.743, 10.082], [7.331, 5.355, 7.284], [2.044, 8.552, 13.803], [8.602, 1.874, 5.695], [4.015, 3.757, 10.279], [1.222, 7.476, 7.959], [6.362, 3.542, 5.635], [3.753, 7.246, 7.06], [2.174, 0.802, 6.849], [4.206, 7.394, 11.145], [5.979, 4.816, 6.565], [10.334, 9.829, 8.444], [5.356, 10.391, 7.734], [4.13, 4.898, 9.162], [1.809, 9.721, 6.821], [2.589, 7.564, 11.432], [3.576, 3.518, 11.839], [3.577, 0.885, 6.029], [9.441, 1.01, 10.419], [0.85, 6.308, 13.144], [9.079, 8.94, 12.363], [8.545, 7.534, 8.415], [7.796, 5.862, 24.696], [9.59, 1.805, 22.878], [2.544, 6.982, 24.993], [1.396, 10.221, 21.855], [1.118, 4.839, 21.489], [9.546, 1.73, 24.994], [9.266, 9.27, 21.437], [7.794, 8.389, 24.504], [6.221, 5.249, 19.251], [4.294, 4.398, 26.093], [4.286, 3.141, 24.51], [6.045, 8.354, 26.456], [2.544, 1.733, 24.994], [6.42, 3.112, 17.237], [6.046, 6.98, 24.988], [4.294, 9.647, 26.091], [2.547, 5.548, 26.522], [4.425, 7.147, 20.668], [1.286, 5.802, 16.334], [0.791, 8.388, 24.506], [7.722, 8.329, 22.371], [9.725, 5.755, 21.249], [4.489, 3.059, 22.404], [6.048, 5.546, 26.516], [0.793, 3.139, 24.512], [6.234, 9.627, 21.455], [2.273, 2.787, 17.613], [6.046, 1.73, 24.992], [9.545, 3.103, 26.464], [2.542, 8.355, 26.462], [6.045, 0.294, 26.519], [2.546, 0.296, 26.52], [4.294, 0.616, 24.7], [7.794, 3.138, 24.508], [0.557, 2.167, 20.327], [9.542, 2.806, 19.004], [7.832, 2.791, 22.318], [0.668, 3.025, 22.331], [1.596, 0.406, 20.008], [0.495, 7.37, 20.688], [2.244, 3.162, 15.581], [0.794, 9.644, 26.091], [7.795, 9.643, 26.089], [9.546, 0.293, 26.521], [3.976, 3.425, 18.804], [4.589, 1.645, 20.867], [9.258, 4.054, 17.116], [9.548, 8.564, 19.546], [9.519, 7.182, 22.903], [7.796, 0.614, 24.702], [2.654, 6.288, 20.945], [5.854, 5.984, 21.234], [9.544, 8.352, 26.459], [0.688, 8.532, 22.441], [2.26, 7.28, 22.676], [7.796, 4.396, 26.089], [6.102, 1.831, 22.92], [9.544, 5.546, 26.518], [9.307, 4.258, 22.409], [0.796, 4.395, 26.095], [2.548, 2.354, 22.731], [6.044, 3.106, 26.46], [2.432, 8.788, 16.554], [0.796, 0.612, 24.701], [0.797, 5.86, 24.702], [2.544, 3.105, 26.466], [9.547, 6.979, 24.989], [4.286, 8.39, 24.506], [8.2, 2.501, 20.373], [4.294, 5.864, 24.701], [9.502, 4.832, 19.446], [3.432, 9.694, 20.298], [3.458, 6.434, 14.914], [7.966, 6.886, 14.819], [3.956, 4.797, 21.507], [4.906, 7.845, 17.62], [3.196, 6.972, 17.2], [4.961, 1.231, 13.854], [2.873, 0.578, 13.257], [7.76, 8.86, 18.84], [5.346, 4.26, 18.082], [1.114, 4.248, 18.361], [2.716, 9.751, 15.079], [7.428, 1.724, 16.2], [9.94, 7.026, 18.175], [4.497, 8.776, 14.661], [6.209, 7.071, 22.869], [0.255, 9.96, 18.998], [8.884, 1.758, 15.143], [9.218, 6.107, 15.795], [1.179, 0.225, 15.236], [6.274, 2.38, 14.874], [9.545, 4.462, 12.607], [7.583, 8.094, 16.122], [5.009, 10.468, 20.419], [2.686, 1.157, 18.517], [6.32, 4.173, 22.05], [10.367, 5.405, 17.532], [5.618, 10.572, 18.756], [6.725, 0.107, 16.086], [8.624, 8.204, 13.725], [0.395, 2.078, 15.236], [6.42, 9.046, 17.49], [2.003, 5.046, 14.381], [2.21, 2.658, 11.789], [0.229, 3.881, 14.107], [2.483, 6.51, 18.894], [3.882, 0.585, 15.557], [8.185, 5.646, 13.376], [8.323, 1.606, 17.773], [0.424, 2.042, 17.217], [4.492, 5.24, 16.898], [7.899, 6.864, 20.905], [6.108, 6.54, 14.755]]}, "run_times": ["melt and quench of 2 cells with the learned potential PET-MAD, 64 runs (186 atoms): 4,592 to 6,851 s each on 4 vCPUs (AMD EPYC).", "r²SCAN relaxation, 128 runs (186 atoms): 148 to 1,033 s each on 16 vCPUs (AMD EPYC, Intel Xeon).", "HSE06 single point, 4 runs (186 atoms): 611 to 1,264 s each on 16 vCPUs (AMD EPYC, Intel Xeon)."]}